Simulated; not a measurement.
{"fragment": "H", "formula": "H", "covered_by": "CH2CHCH2*, 3 in the cell, or 3.0 a nm²", "face": "RhAl(110)", "about": "Part of a network of reactions for the thermal atomic layer deposition of RhAl on itself. The slab was cut from the crystal at rev-vdW-DF2's lattice (a = 2.990 Å), and is 6.4 Å thick, with its lowest 50% of atoms held and Al and Rh outermost. In rev-vdW-DF2 it had the lowest surface energy of 8 endings of 5 low-index faces that aren't polar, each in its smallest cell, at chemical potentials midway between those of the film's equilibria with its two neighbouring solids. In rev-vdW-DF2's tests of this slab with Cl, CO and an adatom, a finer k-mesh than the energies' moved an energy of adsorption by up to 0.04 eV (2.3%), a wider cell (where the site was the same) by 0.009 eV (0.5%), and more held layers by 0.06 eV (3.7%), where the percentages are of those energies' mean size.", "method": "Plane-wave PAW DFT in our DFT code. rev-vdW-DF2 made the structures and vibrations, from starts that learned potentials proposed, and r²SCAN+rVV10, optB88-vdW and RPBE are single points on those structures. optB88-vdW is close kin to rev-vdW-DF2, so their agreement shows little. RPBE has no dispersion, so it binds large fragments too weakly, to the slab and to each other. A star marks what is adsorbed. Energies are electronic, with no zero-point energy unless they say so. PET-MAD ran with D3 dispersion. The slab is Al32Rh32, with its lowest 32 atoms held, in a cell of 1.01 nm² by 22.5 Å, with a dipole correction. Its k-mesh is 2×2 shifted for structures and 3×3 for energies, which are extrapolated from a Gaussian smearing of 0.2 eV. Each energy had a search for lower electronic states. rev-vdW-DF2's also tested for a magnet, and the other methods have spin only where it found one. In a bond or a structure the slab's atoms are marked (s) and the layer's (l), and z is from the slab's highest atom under the layer alone. Atoms count as bonded within 1.22 times the sum of their covalent radii plus 0.1 Å, and hollows of different stacking aren't told apart. Wavenumbers are with the slab held still, so by the reduced mass the stretch of a bond to one of its atoms is too low, by up to about half where that atom is much the lighter. The layer is held still too, so the stretch of a heavy atom's bond to one of its light atoms can be several times too low. The layer's copies are spectators, and whatever the equation names is added to them. Every structure has that same count, which stay whole on the slab but are arranged anew, and its energy is taken against the layer alone, as its own search arranged it, which needn't be the lowest way. What is added can squeeze the spectators into the rest of a small cell, which can cost more than on a wide face at this coverage. Only a metal atom that is added, bare or in a complex, may bond to spectators, and not if one of its ligands is their like. Any other bond to one counts as another species, and so as another step. Whether such a layer would form, or last at a process's temperature, isn't tested here.", "the_layer_alone_in_rev-vdW-DF2": {"copies_by_their_bonds": {"C to 1 Rh (×3)": 3}}, "known_errors": ["Against 9 binding energies of H, O and small molecules on Ru, Rh and Ir, derived from measurements, the mean absolute error was 0.33 eV (29% of the mean size) in rev-vdW-DF2, 0.49 (43%) in r²SCAN+rVV10, 0.33 (29%) in optB88-vdW and 0.29 (25%) in RPBE. In rev-vdW-DF2, all of them were too strong. RPBE's error is mostly that of NH₃ and two alkanes, which it binds too weakly or not at all. In rev-vdW-DF2, 7 differences between them of over 0.2 eV (0.61 on average) were 25% off, and 100% had the right sign. So rev-vdW-DF2 missed our pass mark (0.2 eV and 25%, with differences under 50% off and 85% right in sign). Trends between faces are barely tested. No measured case had a halogen, a precursor or a large ligand, or was on Mo or a compound.", "That check is of clean faces. Among spectators only two values were checked, water's binding among O on Ru and CO's barrier to burning among O on Rh (with 0.44 of a layer, against the measured 0.5), and the mean absolute error was 0.18 eV (20% of the mean size) in rev-vdW-DF2, 0.33 (37%) in r²SCAN+rVV10, 0.18 (21%) in optB88-vdW and 0.27 (30%) in RPBE. These are too few for a pass.", "A lower arrangement may exist. A fragment that is no step's reactant has seldom had such a start.", "Of 161 random states and tops on covered faces, a search twice as long from another seed found one lower by over 0.1 eV for 29 (18%), by 1.12 eV at most, and only a higher one for 25. It found one for 1 of the 2 that had none.", "In 14 random cases with no spin in the narrower cells, VASP's r²SCAN+rVV10 gave the saddles' heights over their two ends within 0.008 eV of this program's on average (1.0% of their mean size), and 0.04 eV at worst."], "search": "The learned potential PET-MAD relaxed 72 starts, and then 32 changes to the lowest. Some were set aside, as it bonded to a spectator (9 starts); a spectator broke up (2 starts). Another learned potential relaxed the lowest again. DFT relaxed 5 of the proposed structures.", "reaction": "0.5 H2(g) → H*", "its_energy_eV": {"covered": {"rev-vdW-DF2": -0.51, "r²SCAN+rVV10": -0.66, "optB88-vdW": -0.44, "RPBE": -0.4, "range": "0.26 eV, 52% of their mean size (0.22 eV without RPBE)", "signs": "agree"}, "clean": {"rev-vdW-DF2": -0.49, "r²SCAN+rVV10": -0.6, "optB88-vdW": -0.43, "RPBE": -0.37}}, "rise_from_the_clean_face_eV": {"rev-vdW-DF2": -0.02, "r²SCAN+rVV10": -0.06, "optB88-vdW": -0.01, "RPBE": -0.03, "range": "0.05 eV, of values near zero (0.05 eV without RPBE)", "signs": "too near zero to tell"}, "in_rev-vdW-DF2": {"bonded": "H to 1 Al and 2 Rh", "bonded_on_the_clean_face": "H to 1 Al and 2 Rh", "bonds_to_the_slab_Å": {"H1–Rh(s)": [1.88, 1.89], "H1–Al(s)": [1.96]}, "bader_charge_e": -0.39, "work_function_eV": {"the_layer_alone": 3.93, "with_it": 3.89}, "wavenumbers_cm-1": "595 680 1051", "to_the_nearest_spectators_Å": ["H1–H(l) 3.12", "H1–H(l) 3.58", "H1–H(l) 3.89"], "structure_Å": "H1 0.00 0.00 0.95; Al(s) -1.34 0.99 -0.08; Rh(s) 1.25 0.88 -0.16; Rh(s) -0.39 -1.45 -0.17; H(l) -2.76 -0.19 2.38; H(l) -1.13 3.04 2.46; H(l) -1.74 -3.08 2.57"}, "run_times": ["a search for a fragment's layers with the learned potential PET-MAD (144 atoms): 6,071 s on 16 vCPUs (AMD EPYC).", "anneals by molecular dynamics, and relaxations with a learned potential, and not DFT (88 atoms): 100 s on one shared H100.", "relaxations with a learned potential, and not DFT, 2 runs (88 to 89 atoms): 1 to 2 s each on one shared H100.", "rev-vdW-DF2 relaxation of a slab in our DFT code, 10 runs (88 to 89 atoms): 55 to 342 s each on 16 vCPUs (AMD EPYC, Intel Xeon).", "rev-vdW-DF2 single point on a slab in our DFT code, with a search for lower electronic states, 5 runs (88 to 89 atoms): 19 to 401 s each on 16 vCPUs (AMD EPYC, Intel Xeon).", "a search for a fragment's poses with the learned potential PET-MAD (65 atoms): 48 s on 16 vCPUs (Intel Xeon).", "a search for a fragment's poses among spectators with the learned potential PET-MAD (89 atoms): 341 s on 16 vCPUs (AMD EPYC).", "r²SCAN+rVV10 single point on a slab in our DFT code, with a search for lower electronic states, 2 runs (88 to 89 atoms): 96 to 132 s each on 16 vCPUs (AMD EPYC).", "optB88-vdW single point on a slab in our DFT code, with a search for lower electronic states, 2 runs (88 to 89 atoms): 35 to 47 s each on 16 vCPUs (AMD EPYC, Intel Xeon).", "RPBE single point on a slab in our DFT code, with a search for lower electronic states, 2 runs (88 to 89 atoms): 27 to 84 s each on 16 vCPUs (AMD EPYC, Intel Xeon).", "rev-vdW-DF2 force constants of an adsorbate by finite differences in our DFT code (89 atoms): 55 s on 16 vCPUs (AMD EPYC)."]}